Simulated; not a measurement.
{"material": "I4₁md NbP(101) on P6₃/mmc Ta₂GaC(0001)", "family": "joints between two conductors", "design": {"substrate": "Ta2GaC", "film": "NbP", "fit": 1}, "method": "One abrupt interface between two stoichiometric slabs in vacuum, at 0 K, with the film strained to the substrate. Indices are on the axes of each space group's standard setting. Each crystal was relaxed beforehand in r²SCAN+rVV10 in VASP. The learned potential PET-MAD ranked its faces and endings, and with D3 chose the arrangement, and but for magnetic metals and some other magnets set the film's thinning and inner displacements and each slab's far face, which DFT holds as they are. r²SCAN+rVV10 in our DFT code (PAW, 480 eV, dipole correction) relaxed up to 6 Å on each side of the interface, and the same atoms of each slab alone, for up to three pairs of endings. The values are those of the pair with the highest work of separation less the cost of its two cuts, which is the potential's less what the bare slabs gain in DFT.", "check_against_measurements": {"summary": "The works were compared with published values for 30 pairs. The 6 pairs of solid elements, whose values rest on estimated surface energies, were 0.27 J/m² off (root mean square), but the 24 of a metal on a carbide, nitride or boride, mostly measured as liquid drops and then raised by 28% (the median by which the solid metals' calculated surface energies exceed their liquids' measured surface tensions), were 1.3 J/m² too high on average, and their differences hardly beat predicting none (1.15 against 1.26 J/m²). The work functions of 41 faces, nearly all of elements, were 0.31 eV off, and 0.11 eV too low on average. Works between other compounds, and the distance, are unchecked. About a fifth of the library was added after this comparison: most of its magnets, ordered alloys and semimetals, every crystal of over 24 atoms, and those with Pr, Nd or a noble gas.", "properties": {"work of separation": {"bar": "missed, with an error in a change of 1.18 J/m², against a bar of 0.45 and 1.44 for predicting no change", "least_change_taken_as_resolved": "1.45 J/m²"}, "contact potential": {"bar": "missed, with an error in a change of 0.41 eV, against a bar of 0.30 and 0.82 for predicting no change", "least_change_taken_as_resolved": "0.45 eV"}}}, "warnings": ["Nothing tests how far the two crystals would react in time, or whether this interface could be grown. Other faces, endings or oxygen contents can give very different values."], "substrate": {"formula": "Ta2GaC", "space_group": "P6_3/mmc", "lattice_lengths_A": [3.097, 3.097, 13.534], "face": "(0001)", "cells_in_the_ending": 1, "outer_planes_before_relaxing": "Ta, C at 1.2 Å, Ta at 2.5 Å", "on_the_relaxed_bare_face": "each element's outermost atom lies at a depth of 0.0 Å for Ta, 1.2 Å for C and 4.6 Å for Ga", "bare_work_function_eV": 5.08}, "film": {"formula": "NbP", "space_group": "I4_1md", "lattice_lengths_A": [3.334, 3.334, 11.399], "face": "(101)", "cells_in_the_ending": 1, "outer_planes_before_relaxing": "P, Nb at 0.5 Å, Nb at 1.3 Å, P at 2.4 Å", "on_the_relaxed_bare_face": "each element's outermost atom lies at a depth of 0.0 Å for P and 0.5 Å for Nb", "note": "The lattice lengths are the unstrained crystal's, and the bare levels the strained film's.", "bare_work_function_eV": 4.55}, "fit": "5 cells of NbP(101) on 12 of Ta₂GaC(0001), with [11-1] along [11-20], in 99.6 Å² and 176 atoms; the film is strained by +4.9% and −4.0% in the plane and +0.1% along its normal", "values": {"work_of_separation_J_per_m2": 4.45, "shortest_distance_across_A": 2.38, "contact_potential_eV": -0.54}, "standard_errors": {}, "definitions": {"work_of_separation_J_per_m2": "The energy to part the interface into two relaxed slabs, with the film still strained.", "shortest_distance_across_A": "The shortest distance between an atom of the substrate and one of the film.", "contact_potential_eV": "The film's work function less the substrate's, on the bare faces that join."}, "search": ["the learned potential PET-MAD, with D3's dispersion, relaxed 64 placings of 4 pairs of endings, and has a work of separation of 4.85 J/m² for this one", "Ta₂GaC ends, before relaxing and in one cell of its face, in Ta, C at 1.2 Å, Ta at 2.5 Å", "NbP ends, before relaxing and in one cell of its face, in P, Nb at 0.5 Å, Nb at 1.3 Å, P at 2.4 Å"], "other_endings": ["in the same DFT with NbP ending in P, P at 0.8 Å, Nb at 1.3 Å, Nb at 2.1 Å, which ranks 0.37 J/m² behind: contact potential +0.37 eV and work of separation 4.45 J/m², with a bare work function of 5.45 eV for NbP and P–Ta nearest across (its joined cell's furthest atom, of P, moved 0.59 Å)"], "bonding": "shortest distance across 2.38 Å (P–Ta, the film's atom first); contacts within 1.17 times their covalent radii and 0.7 Å of both atoms' shortest: P–Ta 13.0 per nm² at 2.38–3.01 Å, Nb–Ta 14.0 per nm² at 2.73–3.43 Å", "structure": {"cell_A": [[6.193, 0.0, 0.0], [-3.097, 16.09, 0.0], [0.0, 0.0, 38.4]], "symbols": "Ga Ta C Ta Ga Ta C Ta Ga Ta C Ta Ga Ta C Ta Ga Ta C Ta Ga Ta C Ta Ga Ta C Ta Ga Ta C Ta Ga Ta C Ta Ga Ta C Ta Ga Ta C Ta Ga Ta C Ta Ga Ta C Ta Ga Ta C Ta Ga Ta C Ta Ga Ta C Ta Ga Ta C Ta Ga Ta C Ta Ga Ta C Ta Ga Ta C Ta Ga Ta C Ta Ga Ta C Ta Ga Ta C Ta Ga Ta C Ta P Nb Nb P P Nb Nb P P Nb Nb P P Nb Nb P P Nb Nb P P Nb Nb P P Nb Nb P P Nb Nb P P Nb Nb P P Nb Nb P P Nb Nb P P Nb Nb P P Nb Nb P P Nb Nb P P Nb Nb P P Nb Nb P P Nb Nb P P Nb Nb P P Nb Nb P P Nb Nb P", "substrate_atoms": 96, "positions_from_the_learned_potential_A": [[0.0, 1.79, 6.55], [1.55, 0.9, 8.67], [0.0, 0.0, 9.91], [0.0, 1.79, 11.17], [1.55, 0.89, 13.32], [-0.04, 1.79, 15.48], [3.09, 16.07, 16.71], [1.5, 0.87, 17.99], [3.1, 1.79, 6.55], [4.65, 0.9, 8.67], [3.1, 0.0, 9.91], [3.1, 1.79, 11.17], [4.64, 0.89, 13.32], [3.04, 1.79, 15.48], [3.05, 0.01, 16.71], [4.63, 0.89, 17.94], [1.55, 4.47, 6.55], [3.1, 3.58, 8.67], [1.55, 2.68, 9.91], [1.55, 4.47, 11.17], [3.1, 3.58, 13.32], [1.5, 4.46, 15.48], [1.47, 2.66, 16.75], [3.01, 3.5, 17.98], [0.0, 7.15, 6.55], [1.55, 6.26, 8.67], [0.0, 5.37, 9.91], [0.0, 7.16, 11.17], [1.55, 6.26, 13.32], [0.02, 7.17, 15.5], [-0.01, 5.38, 16.67], [1.55, 6.2, 18.1], [-1.55, 9.83, 6.55], [0.0, 8.94, 8.67], [-1.55, 8.05, 9.91], [-1.55, 9.84, 11.17], [0.0, 8.94, 13.32], [-1.51, 9.84, 15.44], [4.63, 8.09, 16.69], [-0.01, 8.98, 17.93], [4.65, 4.47, 6.55], [0.0, 3.58, 8.67], [4.65, 2.68, 9.91], [4.64, 4.47, 11.17], [0.0, 3.58, 13.32], [4.6, 4.48, 15.46], [4.6, 2.7, 16.68], [-0.1, 3.64, 17.96], [3.1, 7.15, 6.55], [4.65, 6.26, 8.67], [3.1, 5.37, 9.91], [3.1, 7.16, 11.17], [4.64, 6.26, 13.32], [3.06, 7.17, 15.49], [3.02, 5.32, 16.71], [4.58, 6.25, 17.84], [1.55, 9.83, 6.55], [3.1, 8.94, 8.67], [1.55, 8.05, 9.91], [1.55, 9.84, 11.17], [3.1, 8.94, 13.32], [1.6, 9.83, 15.48], [1.56, 8.03, 16.8], [3.11, 9.0, 17.99], [0.0, 12.51, 6.55], [1.55, 11.63, 8.67], [0.0, 10.73, 9.91], [0.0, 12.52, 11.17], [1.55, 11.62, 13.32], [0.06, 12.51, 15.43], [0.09, 10.75, 16.71], [1.71, 11.62, 17.96], [-1.55, 15.2, 6.55], [0.0, 14.31, 8.67], [-1.55, 13.41, 9.91], [-1.55, 15.2, 11.17], [0.0, 14.3, 13.32], [-1.57, 15.2, 15.45], [-1.54, 13.45, 16.64], [0.04, 14.27, 17.83], [3.1, 12.51, 6.55], [-1.55, 11.63, 8.67], [3.1, 10.73, 9.91], [3.1, 12.52, 11.17], [-1.55, 11.62, 13.32], [3.12, 12.54, 15.45], [3.19, 10.73, 16.66], [-1.43, 11.7, 17.86], [1.55, 15.2, 6.55], [3.1, 14.31, 8.67], [1.55, 13.41, 9.91], [1.55, 15.2, 11.17], [3.1, 14.3, 13.32], [1.55, 15.2, 15.47], [1.62, 13.4, 16.71], [3.12, 14.34, 18.07], [0.52, 13.95, 31.85], [-0.45, 15.81, 30.58], [5.5, 0.58, 29.83], [-2.27, 14.6, 29.45], [0.78, 15.36, 28.54], [-1.46, 16.08, 27.52], [4.64, 0.78, 26.7], [3.05, 14.82, 26.18], [-0.15, 15.6, 25.37], [0.71, 0.22, 24.29], [3.74, 1.02, 23.49], [2.12, 15.04, 22.9], [-1.09, 15.87, 22.19], [6.06, 0.43, 20.97], [-1.11, 14.21, 20.37], [1.16, 15.27, 19.83], [-0.1, 10.73, 31.85], [-1.07, 12.59, 30.58], [1.79, 13.46, 29.83], [3.3, 11.38, 29.45], [0.16, 12.14, 28.54], [-2.08, 12.86, 27.52], [0.92, 13.65, 26.7], [2.43, 11.6, 26.18], [-0.77, 12.38, 25.37], [3.17, 13.09, 24.28], [-0.04, 13.89, 23.46], [1.47, 11.83, 22.94], [-1.79, 12.57, 22.14], [2.2, 13.3, 21.01], [-1.75, 10.71, 20.36], [0.23, 12.12, 19.87], [-0.72, 7.51, 31.85], [-1.69, 9.38, 30.58], [1.17, 10.24, 29.83], [2.68, 8.16, 29.45], [-0.46, 8.92, 28.54], [3.5, 9.65, 27.52], [0.31, 10.43, 26.7], [1.81, 8.38, 26.18], [-1.39, 9.16, 25.37], [2.56, 9.9, 24.33], [-0.66, 10.68, 23.5], [0.89, 8.65, 23.05], [3.8, 9.31, 22.25], [1.63, 10.14, 21.06], [3.97, 7.59, 20.35], [-0.16, 8.79, 20.32], [4.86, 4.29, 31.85], [3.89, 6.16, 30.58], [0.55, 7.02, 29.83], [2.06, 4.94, 29.45], [-1.08, 5.7, 28.54], [2.88, 6.43, 27.52], [-0.31, 7.22, 26.7], [1.19, 5.16, 26.18], [4.18, 5.94, 25.37], [1.97, 6.65, 24.34], [-1.22, 7.44, 23.55], [0.31, 5.38, 22.99], [3.31, 6.17, 22.27], [1.16, 6.93, 21.23], [3.62, 4.55, 20.43], [-0.35, 5.65, 19.85], [4.24, 1.07, 31.85], [3.27, 2.94, 30.58], [-0.07, 3.8, 29.83], [1.44, 1.72, 29.45], [4.5, 2.49, 28.54], [2.26, 3.21, 27.52], [5.26, 4.0, 26.7], [0.57, 1.94, 26.18], [3.56, 2.73, 25.37], [1.36, 3.43, 24.3], [4.38, 4.23, 23.52], [-0.31, 2.17, 22.91], [2.7, 3.0, 22.19], [0.57, 3.68, 21.07], [2.88, 1.29, 20.41], [4.96, 2.48, 19.88]], "relaxed_positions_A": [[0.0, 1.79, 6.55], [1.55, 0.9, 8.67], [0.0, 0.0, 9.91], [0.0, 1.79, 11.17], [1.55, 0.89, 13.32], [-0.04, 1.78, 15.49], [3.08, 16.07, 16.72], [1.5, 0.87, 18.0], [3.1, 1.79, 6.55], [4.65, 0.9, 8.67], [3.1, 0.0, 9.91], [3.1, 1.79, 11.17], [4.64, 0.89, 13.32], [3.05, 1.79, 15.49], [3.05, 0.01, 16.72], [4.63, 0.89, 17.93], [1.55, 4.47, 6.55], [3.1, 3.58, 8.67], [1.55, 2.68, 9.91], [1.55, 4.47, 11.17], [3.1, 3.58, 13.32], [1.51, 4.47, 15.48], [1.47, 2.67, 16.75], [3.01, 3.52, 17.96], [0.0, 7.15, 6.55], [1.55, 6.26, 8.67], [0.0, 5.37, 9.91], [0.0, 7.16, 11.17], [1.55, 6.26, 13.32], [0.02, 7.17, 15.49], [-0.02, 5.37, 16.68], [1.56, 6.19, 18.09], [-1.55, 9.83, 6.55], [0.0, 8.94, 8.67], [-1.55, 8.05, 9.91], [-1.55, 9.84, 11.17], [0.0, 8.94, 13.32], [-1.52, 9.83, 15.46], [4.62, 8.07, 16.7], [-0.03, 8.95, 17.94], [4.65, 4.47, 6.55], [0.0, 3.58, 8.67], [4.65, 2.68, 9.91], [4.64, 4.47, 11.17], [0.0, 3.58, 13.32], [4.61, 4.46, 15.46], [4.59, 2.7, 16.7], [-0.09, 3.64, 17.96], [3.1, 7.15, 6.55], [4.65, 6.26, 8.67], [3.1, 5.37, 9.91], [3.1, 7.16, 11.17], [4.64, 6.26, 13.32], [3.06, 7.16, 15.49], [3.04, 5.33, 16.71], [4.58, 6.25, 17.85], [1.55, 9.83, 6.55], [3.1, 8.94, 8.67], [1.55, 8.05, 9.91], [1.55, 9.84, 11.17], [3.1, 8.94, 13.32], [1.58, 9.83, 15.49], [1.55, 8.03, 16.8], [3.1, 8.98, 18.0], [0.0, 12.51, 6.55], [1.55, 11.63, 8.67], [0.0, 10.73, 9.91], [0.0, 12.52, 11.17], [1.55, 11.62, 13.32], [0.04, 12.51, 15.44], [0.06, 10.74, 16.73], [1.69, 11.63, 17.95], [-1.55, 15.2, 6.55], [0.0, 14.31, 8.67], [-1.55, 13.41, 9.91], [-1.55, 15.2, 11.17], [0.0, 14.3, 13.32], [-1.57, 15.21, 15.47], [-1.55, 13.45, 16.65], [0.03, 14.28, 17.86], [3.1, 12.51, 6.55], [-1.55, 11.63, 8.67], [3.1, 10.73, 9.91], [3.1, 12.52, 11.17], [-1.55, 11.62, 13.32], [3.12, 12.52, 15.46], [3.17, 10.73, 16.69], [-1.47, 11.71, 17.87], [1.55, 15.2, 6.55], [3.1, 14.31, 8.67], [1.55, 13.41, 9.91], [1.55, 15.2, 11.17], [3.1, 14.3, 13.32], [1.55, 15.2, 15.46], [1.6, 13.4, 16.71], [3.11, 14.34, 18.05], [0.57, 13.96, 31.9], [-0.4, 15.82, 30.62], [5.55, 0.59, 29.88], [-2.23, 14.61, 29.49], [0.82, 15.37, 28.58], [-1.42, 16.09, 27.57], [4.68, 0.79, 26.74], [3.1, 14.82, 26.23], [-0.11, 15.61, 25.42], [0.75, 0.24, 24.32], [3.78, 1.02, 23.53], [2.16, 15.03, 22.94], [-1.03, 15.89, 22.21], [6.1, 0.45, 21.01], [-1.09, 14.22, 20.38], [1.17, 15.27, 19.86], [-0.05, 10.74, 31.9], [-1.02, 12.6, 30.62], [1.83, 13.46, 29.88], [3.34, 11.39, 29.49], [0.2, 12.15, 28.58], [-2.04, 12.87, 27.57], [0.97, 13.66, 26.74], [2.48, 11.61, 26.23], [-0.73, 12.39, 25.42], [3.21, 13.12, 24.33], [-0.01, 13.9, 23.49], [1.5, 11.84, 22.99], [-1.75, 12.59, 22.17], [2.23, 13.3, 21.02], [-1.74, 10.7, 20.4], [0.23, 12.14, 19.88], [-0.67, 7.52, 31.9], [-1.64, 9.38, 30.62], [1.21, 10.25, 29.88], [2.72, 8.17, 29.49], [-0.42, 8.93, 28.58], [3.54, 9.65, 27.57], [0.35, 10.44, 26.74], [1.86, 8.39, 26.23], [-1.35, 9.17, 25.42], [2.6, 9.92, 24.38], [-0.63, 10.68, 23.52], [0.93, 8.64, 23.1], [3.81, 9.3, 22.29], [1.65, 10.16, 21.11], [3.98, 7.59, 20.39], [-0.14, 8.8, 20.31], [4.9, 4.3, 31.9], [3.93, 6.17, 30.62], [0.59, 7.03, 29.88], [2.1, 4.95, 29.49], [-1.03, 5.71, 28.58], [2.92, 6.44, 27.57], [-0.27, 7.22, 26.74], [1.24, 5.17, 26.23], [4.23, 5.95, 25.42], [2.01, 6.68, 24.37], [-1.19, 7.44, 23.57], [0.36, 5.38, 23.01], [3.33, 6.14, 22.3], [1.2, 6.96, 21.23], [3.67, 4.52, 20.44], [-0.32, 5.65, 19.87], [4.28, 1.08, 31.9], [3.31, 2.95, 30.62], [-0.03, 3.81, 29.88], [1.48, 1.73, 29.49], [4.54, 2.49, 28.58], [2.3, 3.22, 27.57], [5.3, 4.01, 26.74], [0.62, 1.95, 26.23], [3.61, 2.73, 25.42], [1.4, 3.45, 24.34], [4.43, 4.23, 23.56], [-0.26, 2.16, 22.95], [2.76, 2.99, 22.22], [0.63, 3.68, 21.08], [2.91, 1.32, 20.4], [5.05, 2.45, 19.9]], "largest_force_eV_per_A": 0.043}, "run_times": ["structure search with the learned potential PET-MAD and D3 (176 atoms): 323 s on 16 vCPUs (AMD EPYC).", "r²SCAN+rVV10 relaxation of a slab in our DFT code, 5 runs (80 to 176 atoms): 123 to 1,432 s each on 16 vCPUs (AMD EPYC, Intel Xeon).", "r²SCAN+rVV10 single point of a slab in our DFT code, 5 runs (80 to 176 atoms): 69 to 598 s each on 16 vCPUs (Intel Xeon)."]}